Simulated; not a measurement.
{"film": "amorphous Ga–Zn oxide (Ga:Zn = 1:2)", "defect": "one added H", "method": "Plane-wave PAW DFT in VASP 6.6.1, with the potentials In_d, Ga_d_GW, Zn, O and H, at 450 eV, in a periodic amorphous cell of about 72 metal atoms, made self-consistent at the one k-point (¼, ¼, ¼). Each run begins with a rough one in PBEsol, which in a charged cell gives a BRMIX warning, as it starts from neutral atoms. Every run is a single point at a structure that r²SCAN relaxed in our DFT code, in a cell that a learned potential had quenched. A defect's structure is a minimum from a search about one site. It needn't be the lowest there, nor its charge the stable one. The cell has one defect for about 100 O, and a uniform background cancels any charge. Its O are matched to the perfect film's by the least movement, which also names any vacant site, and a distance from the defect is from the nearest of that site and its H. r²SCAN and LAK are meta-GGAs, and HSE06 is a screened hybrid. A shift is a core electron's binding energy, as XPS sees it, less its element's mean in the perfect cell. An initial-state shift has no hole, and is that of the depth of r²SCAN's 1s level, for the metals too. A shift with the hole comes from the cost in total energy of taking an electron from one atom's O 1s, In 3d, Ga 2p or Zn 2p shell and out of the cell, while the valence electrons relax, without spin, and the atoms and the other core electrons are held. That cost less the 1s level's depth is set against its mean over eight O, or two atoms of that metal, drawn at random from the perfect cell, and the difference is added to the initial-state shift. A defect's cell is aligned with the perfect one on the levels of the half of the atoms that lie furthest from the defect. The atoms described are any hydroxyl's O, the nearest metal to any H on metal and, where electrons are trapped, the nearby metal or pair of metals whose spheres gain most s electrons in r²SCAN. Beside an H, those must also match the metals that hold the electrons in our DFT code. If that leaves no O or no metal, the most changed one is added, which is that within 4 Å whose 1s level the defect moves most, up or down. In, Ga and Zn count as bonded to O within 2.65, 2.35 and 2.5 Å, and to H within 2.45, 2.2 and 2.25, and H to O within 1.3.", "film's_making": "The film is modelled by 7 cubic, periodic and stoichiometric cells of 156 atoms, with no surface and no hydrogen of their own. A learned potential cooled each from a melt, at 30 K/ps from 1,900 to 700 K, at no pressure. Most compositions were cooled more slowly, but those like this one then tend to crystallise. 1 more of this film's cells was dropped for beginning to crystallise. r²SCAN relaxed the cells to zero pressure, though a cube keeps a shear stress of about 1 GPa, and aged them: it put a vacancy (neutral, and +2) or a proton at each O, or a hydride beside each metal atom, relaxed, undid that and relaxed again, and kept any form that was over 0.04 eV lower with no O–O or metal–metal bond. A wider search can still find lower ones. A sputtered or ALD film isn't made so, and its structure may differ.", "known_errors": "An initial-state shift can have the wrong sign beside a defect: in our first 450 or so defects, r²SCAN's hole added 0.4 to 1.0 eV at a hydroxyl, and took 0.3 to 1.0 eV from a metal with trapped electrons, 0.2 ± 0.1 from a hydride's metal and 0.1 ± 0.2 from an O beside a vacancy. Beside a charged defect that was alone, with no free carriers, the shifts would be roughly 0.2 eV higher for each positive charge and lower for each negative one, which can be 100% of them, and that isn't added. The few drawn atoms leave the zero of the shifts with a hole unsure by about 0.04 eV, or 8% of a shift of 0.5 eV. In five defects' cells, a cutoff of 600 eV or four k-points moved r²SCAN's shifts by at most 0.01 eV, or 2% of their mean size. Between gases, such shifts were within about 5% of those of PySCF with all electrons, though each metal had only two or three gases. No larger cell was tried, and no second code has repeated a film.", "lab_check": "Against hydroxyls' measured O 1s shifts in eight crystalline hydroxides and oxyhydroxides, r²SCAN's were 14% (0.16 eV) off on average, mostly too small, which passes our bar of 25%. LAK's and HSE06's were 12% off. In amorphous InGaZnO₄, ZnGa₂O₄ and ZnAl₂O₄, seven separations of O 1s from a metal's line, less the same in that metal's own oxide, were 92% (0.23 eV) off in r²SCAN, which misses that bar, though the sources themselves scatter by 0.1 to 0.3 eV. The shifts of metal–metal bonds in GaSe and InSe had the right sign and were 33% too small, but are too few for a test. No shift at a vacancy or a hydride was checked.", "series": "XPS shifts: added H atoms in amorphous Ga–Zn oxide (Ga:Zn = 1:2)", "cell": {"name": "cell 1, site 108", "atoms_with_no_defect": "Ga24 Zn48 O84", "side_Å": 12.56, "film's_density_g/cm³": 5.14}, "charge": "−1", "hydrogen_is": "H on metal", "atoms_within_4_Å_of_the_defect_or_described_below,_by_their_numbers_in_this_cell,_xyz_in_Å": "H 156: 0.00 0.00 0.00; Ga 6: -0.55 -1.19 0.97; Zn 24: 1.60 0.70 0.42; O 148: -2.03 -0.92 -0.60; O 108: 1.26 -1.07 1.80; O 84: 1.03 2.12 -0.97; O 131: 0.54 -0.41 -2.57; O 155: -1.05 -0.14 2.59; Zn 36: -0.75 -1.77 -2.07; Ga 23: 0.27 1.43 -2.48; Ga 12: -1.20 1.62 2.05; O 132: 0.58 2.20 1.78; Zn 44: -2.55 0.98 -1.02; O 103: -2.11 2.00 0.53; O 113: 2.88 -0.38 -0.70; O 80: -0.01 -3.02 -0.85; Zn 52: 2.83 -1.72 0.85; Ga 18: 2.32 -0.88 -2.39; O 128: -1.21 -2.79 1.66; Ga 15: 0.50 3.44 0.32; O 77: -1.49 2.04 -2.48; Ga 22: 0.61 -0.57 3.58; O 100: 3.19 1.44 1.45", "about_this_form": ["This form came from a search for H on metal, which usually isn't the lowest at this charge: in r²SCAN a hydroxyl beside a metal–metal bond is often lower."], "atoms": [{"line": "O 1s of atom 148", "is": "the most changed O within 4 Å", "neighbours_(and_how_many_O_each_metal_has)": "Ga at 1.86 Å (4 O), Zn at 2.02 Å (4 O), Zn at 2.12 Å (4 O), Ga at 2.17 Å (4 O)", "from_the_defect_Å": 2.31, "in_the_perfect_film": "Ga at 1.92 Å (4 O), Ga at 1.92 Å (4 O), Zn at 2.16 Å (4 O), Zn at 2.24 Å (4 O)", "moved_from_there_Å": 0.29, "initial-state_shift_in_r²SCAN_eV": 0.22, "of_which_the_change_from_the_perfect_film_eV": -0.59, "shift_with_the_hole_eV": {"r²SCAN": -0.02, "LAK": -0.01, "HSE06": -0.02}}, {"line": "Ga 2p of atom 6", "is": "the nearest metal to an H on metal", "neighbours": "O at 1.86, 1.99, 1.99 and 2.17 Å; H at 1.63 Å; nearest metal Zn at 2.91 Å", "from_the_defect_Å": 1.63, "in_the_perfect_film": "O at 1.81, 1.84, 1.92 and 1.94 Å; nearest metal Zn at 3.01 Å", "moved_from_there_Å": 0.16, "initial-state_shift_in_r²SCAN_eV": 0.22, "of_which_the_change_from_the_perfect_film_eV": -0.01, "shift_with_the_hole_eV": {"r²SCAN": -0.01, "LAK": 0.03, "HSE06": -0.01}}], "other_atoms_within_4_Å": {"columns": "the atom (and its neighbours), its distance from the defect in Å, its initial-state shift in r²SCAN, and the change in that from the perfect film, in eV", "rows": ["Zn 24 (5 O and 1 H, was 5 O) 1.80 -0.13 0.26", "O 108 (Ga2Zn2, was GaZn2) 2.44 -0.47 -0.13", "O 84 (Ga2Zn) 2.55 -0.16 -0.25", "O 131 (Ga2Zn) 2.66 0.19 -0.19", "O 155 (Ga3Zn, was Ga3) 2.80 0.22 -0.36", "Zn 36 (4 O) 2.83 0.04 -0.20", "Ga 23 (4 O) 2.87 0.29 -0.12", "Ga 12 (4 O) 2.88 -0.19 -0.08", "O 132 (Ga2Zn2) 2.89 0.13 0.11", "Zn 44 (4 O) 2.92 -0.12 -0.25", "O 103 (GaZn2) 2.95 -0.56 -0.06", "O 113 (GaZn3) 2.99 -0.41 0.03", "O 80 (Zn3) 3.13 -0.58 0.06", "Zn 52 (4 O) 3.42 -0.40 -0.02", "Ga 18 (4 O) 3.45 -0.23 -0.15", "O 128 (GaZn3) 3.46 -0.05 -0.28", "Ga 15 (5 O) 3.50 0.16 0.01", "O 77 (Ga2Zn, was Ga2Zn2) 3.54 0.50 -0.15", "Ga 22 (5 O, was 4 O) 3.68 0.04 -0.13", "O 100 (GaZn3) 3.79 -0.11 -0.03"]}, "initial-state_shifts_in_r²SCAN_of_the_cell's_84_O": {"mean_change_from_the_perfect_film_of_the_12_within_4_Å_eV": -0.15, "greatest_eV": {"here": 1.07, "at_the_same_sites_in_the_perfect_film": 1.04}, "number_over_+0.8_eV": {"here": 3, "at_the_same_sites_in_the_perfect_film": 3}}, "rough_addition_to_the_shifts_beside_the_defect_if_it_were_alone,_with_no_background_or_free_carriers,_as_a_point_charge_in_the_film's_calculated_static_permittivity_eV": -0.25, "mean_seconds_for_one_hole_on_16_vCPUs,_with_the_last_two_starting_from_r²SCAN's_orbitals": {"the start in PBEsol": 246, "r²SCAN": 336, "LAK": 344, "HSE06": 2808}, "run_times": ["r²SCAN ground state, with core levels and field gradients, in VASP, 2 runs (156 to 157 atoms): 458 to 463 s each on 16 vCPUs (AMD EPYC, Intel Xeon).", "single points with a core hole in r²SCAN, then LAK, then HSE06, in VASP, 2 runs (157 atoms): 3,702 to 3,775 s each on 16 vCPUs (Intel Xeon).", "LAK ground state, with core levels and field gradients, in VASP (157 atoms): 856 s on 16 vCPUs (AMD EPYC).", "HSE06 ground state, with core levels and field gradients, in VASP (157 atoms): 2,612 s on 16 vCPUs (Intel Xeon)."]}